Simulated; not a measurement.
{"material": "amorphous Sb₂₈Ge₁₁Se₃₁Te₃₀", "family": "selector and phase-change alloys", "design": {"base": "Te", "second": "Ge", "second_percent": 11, "third": "Se", "third_percent": 31, "fourth": "Sb", "fourth_percent": 28}, "nominal_atomic_percent": {"Ge": 11.0, "Sb": 28.0, "Se": 31.0, "Te": 30.0}, "method": "A learned potential (a NEP) cooled 6 melts of about 100 atoms (starting temperature 1200 K) at 0.7 K/ps, under 0.3 GPa, and another, PET-MAD, annealed them. r²SCAN+rVV10 then relaxed each glass's atoms and volume at 0 K. The melts were cooled under a load, which was chosen to bring six trial glasses near their measured densities. So fast a quench leaves more disorder than a real glass has, and the composition may really crystallise or unmix. VASP then calculated the cells in r²SCAN+rVV10 at one k-point, without spin. A cell counts as relaxed if no force is over 0.15 eV/Å. A learned potential proposes how the ions follow a strain or a field, and directions in which it slides are pinned. That can leave one cell's modulus a fifth too high. The moduli are Voigt's averages, an upper bound. Neighbours are counted within 0.4 Å of the sum of their covalent radii but not across four-membered rings, and their means are over the atoms. The mean bond length averages each kind of bond's median. The formation energy is from the elements' crystals and molecules, whose runs had their own cutoff and k-meshes, with no correction. The electrons' responses are plain r²SCAN's. The spectrum is of independent electrons on a finer mesh, with the empty bands raised by HSE06's shift. Tauc's line is fitted where α is 100,000 to 400,000 per cm. The index is at 1550 nm, from that spectrum alone. The index leaves out the defects' absorption, below the Tauc gap or under 0.25 eV in r²SCAN. A nearly gapless cell's index can be a fifth from the others'.", "check_against_measurements": {"summary": "Against measurements on chalcogenide films and glasses, this method's mean error, and its root-mean-square error in a change, were: density 3% low and 4% (32 cases, and 1 with no value); Young's modulus 14% low and 20% (32 cases); index 7% high and 11% (18 cases); dielectric constant κ 4% high and 24% (8 cases, and 2 with no value); Tauc gap 22% low and 29% (27 cases). Over amorphous materials of all sorts, they were 1% high and 2% for 50 bond lengths, and 1% high and 13% for 53 coordination numbers. Between like materials the Tauc gap did no better than predicting no change. There were too few cases to judge dielectric constant κ. No formation energy or thermal conductivity was compared.", "properties": {"density": {"bar": "met", "least_change_taken_as_resolved": "10%"}, "Young's modulus": {"bar": "missed, with an error in a change of 20%, against a bar of 13% and 44% for predicting no change", "least_change_taken_as_resolved": "22%"}, "refractive index": {"bar": "missed, with an error in a change of 11%, against a bar of 3.5% and 22% for predicting no change", "least_change_taken_as_resolved": "13%"}, "mean bond length": {"bar": "missed, with an error in a change of 2.7% among films, against a bar of 2% and 22% for predicting no change", "least_change_taken_as_resolved": "4%"}, "mean coordination number": {"bar": "missed, with an error in a change of 13% (15% among films), against a bar of 10% and 69% for predicting no change", "least_change_taken_as_resolved": "17%"}}, "failed": {"Tauc gap, between like materials": "an error in a change of 29%, against a bar of 9% and 24% for predicting no change"}}, "remarks": ["Tauc's line is fitted to the cells' mean r²SCAN spectrum of independent electrons, raised by that much, where α is 100,000 to 400,000 cm⁻¹."], "density_g_per_cm3": {"mean": 5.304, "standard_error": 0.018, "cells": 6}, "youngs_modulus_gpa": {"mean": 18.565, "standard_error": 0.406, "cells": 6}, "refractive_index": {"mean": 3.674, "standard_error": 0.077, "cells": 4}, "static_dielectric_constant": {"mean": 26.001, "standard_error": 1.678, "cells": 4}, "tauc_gap_ev": {"mean": 1.035, "standard_error": 0.04, "cells": 4}, "mean_coordination": {"mean": 2.567, "standard_error": 0.016, "cells": 6}, "mean_bond_length_angstrom": {"mean": 2.675, "standard_error": 0.005, "cells": 6}, "formation_energy_ev_per_atom": {"mean": -0.094, "standard_error": 0.003, "cells": 6}, "reuss_lower_bound_on_youngs_modulus_gpa": 15.339, "neighbours": {"Ge": {"Ge": {"number": 0.061, "median_distance_angstrom": 2.485}, "Sb": {"number": 0.076, "median_distance_angstrom": 2.765}, "Se": {"number": 2.182, "median_distance_angstrom": 2.393}, "Te": {"number": 1.455, "median_distance_angstrom": 2.626}}, "Sb": {"Ge": {"number": 0.03, "median_distance_angstrom": 2.765}, "Sb": {"number": 0.095, "median_distance_angstrom": 2.918}, "Se": {"number": 1.399, "median_distance_angstrom": 2.639}, "Te": {"number": 1.571, "median_distance_angstrom": 2.863}}, "Se": {"Ge": {"number": 0.774, "median_distance_angstrom": 2.393}, "Sb": {"number": 1.263, "median_distance_angstrom": 2.639}}, "Te": {"Ge": {"number": 0.533, "median_distance_angstrom": 2.626}, "Sb": {"number": 1.467, "median_distance_angstrom": 2.863}, "Te": {"number": 0.144, "median_distance_angstrom": 2.812}}}, "spectrum": {"note": "Near and below the gap it includes the defect states that so fast a quench leaves.", "photon_energy_ev": [0.5, 1.0, 1.5, 2.0, 2.5, 3.0, 3.5, 4.0], "epsilon_2": [0.0, 0.3, 4.412, 9.674, 14.165, 15.259, 14.499, 12.84]}, "notes_on_the_results": {"remarks": ["HSE06's highest filled and lowest empty levels at Γ, which may be a defect's, lie 1.20, 1.32, 0.98, 0.91 eV apart in the cells. It puts the six levels on each side of the gap 0.35 eV further apart, on average, than r²SCAN does.", "The cells' own indices are 3.680, 3.445, 3.793, 3.766, and those cells' mean density is 5.300 g/cm³."]}, "run_times": ["melt and quench on a learned NEP in LAMMPS, and an anneal on PET-MAD-S 1.6, 6 runs (100 atoms): 1,067 to 1,124 s each on 4 vCPUs (AMD EPYC).", "r²SCAN+rVV10 relaxation in VASP, 6 runs (100 atoms): 721 to 1,192 s each on 16 vCPUs (AMD EPYC, Intel Xeon).", "r²SCAN response to a field in VASP, 4 runs (100 atoms): 1,607 to 7,114 s each on 16 vCPUs (AMD EPYC, Intel Xeon).", "r²SCAN+rVV10 force constants in VASP, 4 runs (100 atoms): 526 to 1,087 s each on 16 vCPUs (AMD EPYC, Intel Xeon).", "r²SCAN+rVV10 elastic constants in VASP, 6 runs (100 atoms): 934 to 1,288 s each on 16 vCPUs (AMD EPYC, Intel Xeon).", "HSE06 levels in VASP, 4 runs (100 atoms): 217 to 307 s each on 16 vCPUs (AMD EPYC).", "r²SCAN optical spectrum in VASP, 4 runs (100 atoms): 501 to 1,191 s each on 16 vCPUs (AMD EPYC, Intel Xeon)."]}